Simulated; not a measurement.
{"formula": "Ag(XeF2)2(PF6)", "space_group": "I4/mcm", "property": "Seebeck coefficient against doping and temperature", "of": {"carriers": "electrons"}, "method": {"name": "Boltzmann equation at a constant relaxation time, on HSE06's bands with spin–orbit coupling, as our own script fitted them to its levels and r²SCAN's", "program": "The DFT code and BoltzTraP2 26.3.1", "known_error": "In our only tests with gaps over 1 eV in r²SCAN, on three oxides and TiCoSb, whose gaps reach 2.2 eV, it fell short of all 14 measured coefficients, typically by a third."}, "notes": ["BoltzTraP2 interpolated the bands from 136 k-points that symmetry leaves distinct, and misses further points near the edges by about 2 meV.", "Each mass is that of one parabolic band with as many electrons and the same conductivity or Seebeck coefficient.", "The values without an axis are for grains of all orientations side by side.", "While one sign of carrier conducts, the coefficient depends on how the relaxation time changes with energy, and not on its length. The second set of values has scattering in proportion to the density of states, which in doped crystals missed measurements by more, nearly always falling short, and sometimes had the wrong sign.", "Doping only moves the Fermi level in the static crystal's bands, which is crude at 10²¹ per cm³. Phonon drag and polarons are left out, and whether the crystal can be so doped or so heated isn't calculated.", "The remaining notes are on the crystal's structure and ground state.", "A measured crystal that otherwise matches it is reported with a distortion to a lower symmetry, which the calculated one lacks.", "r²SCAN+rVV10 puts Cu's and Ag's filled d levels too high, so such a compound's gap is typically 1 to 2 eV too narrow, and can close."], "values": {"net_doping_per_cm3": [1e+18, 1e+19, 1e+20, 1e+21], "seebeck_coefficient_microvolt_per_K": {"300 K": [-572, -375, -193, -77], "600 K": [-684, -486, -293, -125], "900 K": [-737, -539, -342, -156]}, "seebeck_coefficient_with_scattering_by_density_of_states_microvolt_per_K": {"300 K": [-502, -307, -132, -32], "600 K": [-607, -409, -219, -79], "900 K": [-672, -474, -280, -115]}, "seebeck_coefficient_by_axis_microvolt_per_K": {"a": {"300 K": [-569, -372, -191, -77], "600 K": [-683, -485, -292, -128], "900 K": [-738, -540, -343, -158]}, "c": {"300 K": [-583, -387, -202, -76], "600 K": [-686, -488, -294, -119], "900 K": [-734, -536, -339, -149]}}, "conductivity_over_relaxation_time_1e18_per_ohm_m_s": {"300 K": [0.016, 0.16, 1.5, 14], "600 K": [0.014, 0.14, 1.4, 13], "900 K": [0.013, 0.13, 1.3, 12]}, "conductivity_over_relaxation_time_by_axis_1e18_per_ohm_m_s": {"a": {"300 K": [0.019, 0.19, 1.8, 15], "600 K": [0.017, 0.17, 1.6, 15], "900 K": [0.015, 0.15, 1.5, 14]}, "c": {"300 K": [0.01, 0.1, 1.1, 10], "600 K": [0.01, 0.1, 1.0, 9.2], "900 K": [0.0091, 0.091, 0.9, 8.2]}}, "fermi_level_above_the_conduction_band_bottom_eV": {"300 K": [-0.1, -0.04, 0.03, 0.16], "600 K": [-0.27, -0.15, -0.03, 0.14], "900 K": [-0.47, -0.29, -0.1, 0.11]}, "conductivity_mass_in_electron_masses": {"300 K": [1.8, 1.8, 1.8, 2.1], "600 K": [2.0, 2.0, 2.0, 2.2], "900 K": [2.2, 2.2, 2.2, 2.4]}, "seebeck_mass_in_electron_masses": {"300 K": [1.8, 1.8, 2.0, 2.7], "600 K": [2.2, 2.2, 2.2, 2.4], "900 K": [2.2, 2.2, 2.2, 2.2]}, "highest_power_factor_over_relaxation_time_1e10_W_per_m_K2_s": {"300 K": 8.0, "600 K": 21, "900 K": 29}, "doping_at_that_power_factor_per_cm3": {"300 K": 9e+20, "600 K": 8e+20, "900 K": 9e+20}, "seebeck_coefficient_at_that_power_factor_microvolt_per_K": {"300 K": -79, "600 K": -143, "900 K": -168}, "with_a_coefficient_of_at_least_100_microvolt_per_K": {"highest_power_factor_over_relaxation_time_1e10_W_per_m_K2_s": {"300 K": 7.7}, "doping_at_that_power_factor_per_cm3": {"300 K": 5e+20}, "seebeck_coefficient_at_that_power_factor_microvolt_per_K": {"300 K": -101}}, "gap_of_these_bands_eV": 2.65}, "structure": {"cell": {"a": 8.211, "c": 12.675}, "sites": [["Ag", "4d", 0, 0.5, 0], ["P", "4c", 0, 0, 0], ["Xe", "8e", 0.25, 0.25, 0.25], ["F", "8f", 0, 0, 0.1276], ["F", "16k", 0.0838, 0.1786, 0], ["F", "16l", 0.116, 0.616, 0.1464]], "relaxed_in": "r²SCAN+rVV10", "starting_structure": "a measured one from the Crystallography Open Database"}, "ground_state": {"method": "r²SCAN+rVV10", "program": "dft", "energy_above_hull_meV_per_atom": 0, "magnetic_order": "none"}, "notes_on_the_results": {"notes": ["The bands are r²SCAN's, corrected by a fit to HSE06's own levels at 34 k-points. Near the edges the fit misses a point that is left out of it by about 4 meV, on average.", "The bands have a gap of 2.65 eV, against a gap of 1.67 eV in r²SCAN with spin–orbit coupling.", "Within 0.3 eV of their bottom, the conduction bands have minima at the zone-boundary point k = (0, 0, 1) (one valley). Here k is in the reciprocal axes of the conventional cell. Valleys with a barrier of under 15 meV between them count as one.", "The highest power factor is sought among the dopings of 10¹⁷ to 10²¹ per cm³ that give the coefficient the carriers' own sign, and leave the Fermi level within 0.5 eV of the gap. At 300 K its coefficient is under 100 μV/K in size, so the carriers' own conduction of heat would leave a poor thermoelectric.", "The remaining notes are on the crystal's structure and ground state.", "Its volume ends 6% smaller than in the measured structure from which it began. The calculation leaves out thermal and zero-point expansion.", "The crystal's relaxation began in space group I-4c2 with 28 atoms in the primitive cell, and ended within 0.03 Å of the higher symmetry of space group I4/mcm."]}, "run_times": {"this_property": ["r²SCAN single point (28 atoms, 3×3×3 k-mesh): 19 s on 4 vCPUs (AMD EPYC).", "r²SCAN single point (28 atoms, 5×5×5 k-mesh): 17 s on 16 vCPUs (AMD EPYC).", "r²SCAN single point with band energies, 2 runs (28 atoms, 3×3×3 k-mesh): 15 s (bands at 19 k-points) and 19 s (bands at 37 k-points) on 16 vCPUs (AMD EPYC).", "r²SCAN single point with band energies (28 atoms, 3×3×3 k-mesh, bands at 6 k-points): 24 s on 4 vCPUs (AMD EPYC).", "r²SCAN+SOC single point with band energies, 5 runs (28 atoms, 3×3×3 k-mesh): from 26 s (bands at 4 k-points) to 2.6 min (bands at 60 k-points) on 16 vCPUs (Intel Xeon), summing to 8.1 min.", "Gaussian-process model of a hybrid's correction to the bands, 3 runs: 2 s each on 4 vCPUs (AMD EPYC), summing to 6 s.", "HSE06+SOC single point with band energies, 4 runs (28 atoms, 2×2×2 k-mesh, light settings): from 2.7 min (bands at 6 k-points) to 5.2 min (bands at 9 k-points) on 32 vCPUs (Intel Xeon), summing to 15 min.", "BoltzTraP2, band interpolation and Boltzmann transport (28 atoms, 10 bands, 136 irreducible k-points): 4 s on 4 vCPUs (AMD EPYC).", "BoltzTraP2, band interpolation and search for valleys (28 atoms, 10 bands, 136 irreducible k-points): 2 s on 4 vCPUs (AMD EPYC).", "Together these used 10 vCPU-hours."]}}